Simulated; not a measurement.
{"series": "Mo(NO)* → Mo* + NO*, on the clean faces of conductors", "what_changes": "the face", "about": "These values are gathered from the members' own records, and the series may have further members that aren't given here. A pair of members is compared in the methods that have both. The methods disagree on it if two put it in opposite orders, each by more than any stated margin, and it's otherwise too close to tell if one is within that margin. Signs are counted likewise. A percentage is null where the mean size is within the margin. Agreement between methods doesn't show that they're right.", "quantities": [{"quantity": "the reaction's energy, in eV", "methods_and_checks": ["Plane-wave PAW DFT. rev-vdW-DF2 made the structures and vibrations, from starts that learned potentials proposed, and r²SCAN+rVV10, optB88-vdW and RPBE are single points on those structures. optB88-vdW is close kin to rev-vdW-DF2, so their agreement shows little, and RPBE has no dispersion, so it binds large fragments too weakly. A star marks what is adsorbed. Each fragment is alone in its cell on a clean face, where a film that grows is crowded and rough. Energies are electronic, with no zero-point energy unless they say so. Against 9 binding energies of H, O and small molecules on Ru, Rh and Ir, derived from measurements, the mean absolute error was 0.33 eV (29% of the mean size) in rev-vdW-DF2, 0.49 (43%) in r²SCAN+rVV10, 0.33 (29%) in optB88-vdW and 0.29 (25%) in RPBE. In rev-vdW-DF2, all of them were too strong. RPBE's error is mostly that of NH₃ and two alkanes, which it binds too weakly or not at all. In rev-vdW-DF2, 7 differences between them of over 0.2 eV (0.61 on average) were 25% off, and 100% had the right sign. So rev-vdW-DF2 missed our pass mark (0.2 eV and 25%, with differences under 50% off and 85% right in sign). Trends between faces are barely tested. No measured case had a halogen, a precursor or a large ligand, or was on Mo or a compound. In all 26 whole reactions that were checked against tabulated enthalpies (of metal halides, carbonyls and RuO₄), all four methods put the way from the gaseous precursor to the film too far uphill, by a mean 1.6 to 1.9 eV a molecule (47% to 57% of the mean size). Their spread doesn't show this error, and how it's shared among the steps is unknown."], "members": [{"member": "Mo(110)", "note": "Mo(NO)* has a ligand that touches its Mo only by another atom than the usual N, which is 3.08 Å away.", "rev-vdW-DF2": 0.01, "r²SCAN+rVV10": -0.04, "optB88-vdW": -0.01, "RPBE": -0.03}, {"member": "Mo(111)", "rev-vdW-DF2": -0.21, "r²SCAN+rVV10": -0.15, "optB88-vdW": -0.19, "RPBE": -0.04}, {"member": "Mo(321)", "note": "Mo(NO)* has a ligand that touches its Mo only by another atom than the usual N, which is 3.20 Å away.", "rev-vdW-DF2": 0.23, "r²SCAN+rVV10": 0.23, "optB88-vdW": 0.24, "RPBE": 0.08}], "agreement": {"margin": 0.05, "all methods but RPBE": {"on_each_member's_sign": {"agree": 2, "disagree": 0, "too_close_to_tell": 1}, "on_each_pair's_order": {"agree": 3, "disagree": 0}}, "all methods": {"on_each_member's_sign": {"agree": 1, "disagree": 0, "too_close_to_tell": 2}, "on_each_pair's_order": {"agree": 2, "disagree": 0, "too_close_to_tell": 1}}, "r²SCAN+rVV10 against rev-vdW-DF2": {"on_each_member's_sign": {"agree": 2, "disagree": 0, "too_close_to_tell": 1}, "on_each_pair's_order": {"agree": 3, "disagree": 0}, "mean_difference": 0.00333, "mean_absolute_difference_as_percent_of_the_mean_size": 24.4, "mean_absolute_difference_in_changes_between_members_as_percent_of_their_mean_size": 25.0}, "optB88-vdW against rev-vdW-DF2": {"on_each_member's_sign": {"agree": 2, "disagree": 0, "too_close_to_tell": 1}, "on_each_pair's_order": {"agree": 3, "disagree": 0}, "mean_difference": 0.00333, "mean_absolute_difference_as_percent_of_the_mean_size": 11.1, "mean_absolute_difference_in_changes_between_members_as_percent_of_their_mean_size": 9.1}, "RPBE against rev-vdW-DF2": {"on_each_member's_sign": {"agree": 1, "disagree": 0, "too_close_to_tell": 2}, "on_each_pair's_order": {"agree": 2, "disagree": 0, "too_close_to_tell": 1}, "mean_difference": -0.00667, "mean_absolute_difference_as_percent_of_the_mean_size": 80.0, "mean_absolute_difference_in_changes_between_members_as_percent_of_their_mean_size": 72.7}}}, {"quantity": "the barrier, as the rise from the reactants to the highest of them, the top and the products, in eV", "methods_and_checks": ["Plane-wave PAW DFT. rev-vdW-DF2 made the structures and vibrations, from starts that learned potentials proposed, and r²SCAN+rVV10, optB88-vdW and RPBE are single points on those structures. optB88-vdW is close kin to rev-vdW-DF2, so their agreement shows little, and RPBE has no dispersion, so it binds large fragments too weakly. A star marks what is adsorbed. Each fragment is alone in its cell on a clean face, where a film that grows is crowded and rough. Energies are electronic, with no zero-point energy unless they say so. Against 15 barriers of small molecules on Ru, Rh, Ir and NiAl, derived from measurements (three are those of functionals that match molecular beams, one of them RPBE), the mean absolute error was 0.41 eV (46% of the mean size) in rev-vdW-DF2, 0.50 (55%) in r²SCAN+rVV10, 0.35 (39%) in optB88-vdW and 0.16 (18%) in RPBE. On average rev-vdW-DF2 put the 7 from the gas 0.56 eV (77%) too low, the 5 splittings on the surface 0.29 eV (31%) too low and the 3 recombinations 0.28 eV (22%) too high. In rev-vdW-DF2, 29 differences between them of over 0.2 eV (0.87 on average) were 58% off, and 86% had the right sign. So rev-vdW-DF2 missed our pass mark (0.2 eV and 25%, with differences under 50% off and 85% right in sign). RPBE met it. Trends between faces are barely tested. No measured case had a halogen, a precursor or a large ligand, or was on Mo or a silicide. In all 26 whole reactions that were checked against tabulated enthalpies (of metal halides, carbonyls and RuO₄), all four methods put the way from the gaseous precursor to the film too far uphill, by a mean 1.6 to 1.9 eV a molecule (47% to 57% of the mean size). Their spread doesn't show this error, and how it's shared among the steps is unknown."], "members": [{"member": "Mo(110)", "note": "Mo(NO)* has a ligand that touches its Mo only by another atom than the usual N, which is 3.08 Å away.", "rev-vdW-DF2": 0.55, "r²SCAN+rVV10": 0.56, "optB88-vdW": 0.53, "RPBE": 0.51}, {"member": "Mo(111)", "note": "On the lowest proposed path DFT couldn't converge this step's saddle, so the barrier is only an estimate, which may be too high or too low.", "rev-vdW-DF2": 0.27, "r²SCAN+rVV10": 0.38, "optB88-vdW": 0.26, "RPBE": 0.34}, {"member": "Mo(321)", "note": "Mo(NO)* has a ligand that touches its Mo only by another atom than the usual N, which is 3.20 Å away.", "rev-vdW-DF2": 0.61, "r²SCAN+rVV10": 0.61, "optB88-vdW": 0.62, "RPBE": 0.53}], "agreement": {"margin": 0.05, "all methods but RPBE": {"on_each_member's_sign": {"agree": 3, "disagree": 0}, "on_each_pair's_order": {"agree": 2, "disagree": 0, "too_close_to_tell": 1}}, "all methods": {"on_each_member's_sign": {"agree": 3, "disagree": 0}, "on_each_pair's_order": {"agree": 2, "disagree": 0, "too_close_to_tell": 1}}, "r²SCAN+rVV10 against rev-vdW-DF2": {"on_each_member's_sign": {"agree": 3, "disagree": 0}, "on_each_pair's_order": {"agree": 2, "disagree": 0, "too_close_to_tell": 1}, "mean_difference": 0.04, "mean_absolute_difference_as_percent_of_the_mean_size": 8.4, "mean_absolute_difference_in_changes_between_members_as_percent_of_their_mean_size": 32.4}, "optB88-vdW against rev-vdW-DF2": {"on_each_member's_sign": {"agree": 3, "disagree": 0}, "on_each_pair's_order": {"agree": 3, "disagree": 0}, "mean_difference": -0.00667, "mean_absolute_difference_as_percent_of_the_mean_size": 2.8, "mean_absolute_difference_in_changes_between_members_as_percent_of_their_mean_size": 8.8}, "RPBE against rev-vdW-DF2": {"on_each_member's_sign": {"agree": 3, "disagree": 0}, "on_each_pair's_order": {"agree": 2, "disagree": 0, "too_close_to_tell": 1}, "mean_difference": -0.0167, "mean_absolute_difference_as_percent_of_the_mean_size": 13.3, "mean_absolute_difference_in_changes_between_members_as_percent_of_their_mean_size": 44.1}}}]}